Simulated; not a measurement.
{"formula": "Ag7S2F2", "space_group": "C2/m", "property": "Bader charges", "method": {"name": "r²SCAN, with Bader's analysis of the density", "program": "our DFT code", "known_error": "In our tests on over 100 crystals, our DFT code's and VASP's mean charges of an element differed by 0.01 e in the median, and by about 0.3 e at most, in perchlorates, where our DFT code's match a calculation with all the electrons."}, "notes": ["Sites are numbered by element in the order of the structure's list, and are given only where an element's atoms differ by 0.05 e or more.", "A Bader charge is not an oxidation state: in a salt it's usually smaller, and in an alloy it also counts how the atoms share the space.", "Our own script averages the atoms' charges, and gives any maximum of the density on a bond between two like atoms of a non-metal or metalloid to those atoms.", "Electrons between the atoms, as in an electride, count as an atom's unless the density has a maximum there."], "values": {"mean_charges_e": {"Ag": 0.41, "S": -0.66, "F": -0.77}, "charges_of_unlike_sites_e": {"Ag1": 0.47, "Ag2": 0.36, "Ag3": 0.42}, "mean_basin_volumes_Å3": {"Ag": 18.3, "S": 18.5, "F": 13.5}}, "structure": {"cell": {"a": 10.017, "b": 7.877, "c": 5.459, "beta": 117.03}, "sites": [["Ag", "2a", 0, 0, 0], ["Ag", "4i", 0.4768, 0, 0.2243], ["Ag", "8j", 0.2446, 0.3243, 0.2371], ["S", "4i", 0.2549, 0, 0.3307], ["F", "4h", 0, 0.2091, 0.5]], "relaxed_in": "r²SCAN", "starting_structure": "a calculated one from the Alexandria database"}, "ground_state": {"method": "r²SCAN", "program": "our DFT code", "energy_above_hull_meV_per_atom": 79, "magnetic_order": "none"}, "run_times": {"this_property": ["Our DFT code, r²SCAN single point with Bader charges (11 atoms, 540 k-points): 22 s on 16 vCPUs (Intel Xeon)."]}}